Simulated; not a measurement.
{"formula": "Ni3Pt13", "space_group": "Amm2", "property": "magnetocrystalline anisotropy and orbital moments", "method": {"name": "r²SCAN with spin–orbit coupling, in the projected form, by second variation, summed by tetrahedra, without the spins' canting", "program": "dft", "known_error": "On 20 ferromagnetic metals in our tests, given their measured structures and orders, it had the measured easy direction for 16 and the anisotropy constant within a factor of two for 10, but another order can reverse its sign. r²SCAN has no unique form for spins that can tilt. On 60 random magnets with small cells, in the DFT code but with smearing, older PAW data and coarser k-meshes, the spin–orbit part in its multicollinear form, which we trust less, differed from the projected form's by a median of 21%, and had the other sign for 6."}, "notes": ["The anisotropy field is 2K/M, the magnetic hardness is √(K/μ₀M²), and the bound on the energy product is for a coercivity as large as that field.", "With so heavy an element, second variation can be a third off a self-consistent result.", "The anisotropy is for 0 K, and includes the dipolar energy. We haven't tested the orbital moments against measurements.", "An element's sites are numbered as they come in the structure.", "The remaining notes are on the crystal's structure and ground state.", "r²SCAN can give a metal moments that are too large, or that the real one lacks, and can choose the wrong order."], "values": {"anisotropy_constant_MJ_per_m3": 0.48, "anisotropy_energy_meV_per_magnetic_atom": 0.23, "easy_axis": "a", "hard_axis": "b", "direction_is_clear_of_the_k_point_error": true, "anisotropy_field_T": 3.5, "magnetic_hardness_parameter": 2.29, "bound_on_the_energy_product_kJ_per_m3": 23, "spin_magnetisation_T": 0.34, "orbital_moments_μB": {"spins along a": {"Ni1": -0.002, "Ni2": 0.016, "Pt1": 0.048, "Pt2": 0.031, "Pt3": 0.059, "Pt4": 0.053, "Pt5": 0.091, "Pt6": 0.054, "Pt7": 0.076}, "spins along c": {"Ni1": -0.003, "Ni2": 0.007, "Pt1": 0.053, "Pt2": 0.045, "Pt3": 0.075, "Pt4": 0.065, "Pt5": 0.089, "Pt6": 0.061, "Pt7": 0.075}}}, "structure": {"cell": {"a": 7.758, "b": 7.778, "c": 7.756}, "sites": [["Ni", "2a", 0, 0, 0], ["Ni", "4c", 0.2497, 0, 0.2507], ["Pt", "2a", 0, 0, 0.4912], ["Pt", "2b", 0.5, 0, 0.0093], ["Pt", "2b", 0.5, 0, 0.4981], ["Pt", "4c", 0.2445, 0, 0.752], ["Pt", "4d", 0, 0.242, 0.246], ["Pt", "4e", 0.5, 0.248, 0.2526], ["Pt", "8f", 0.2455, 0.2457, 0.001]], "relaxed_in": "r²SCAN", "starting_structure": "a calculated one from the Alexandria database"}, "ground_state": {"method": "r²SCAN", "program": "dft", "energy_above_hull_meV_per_atom": 23, "magnetic_order": "ferromagnetic"}, "notes_on_the_results": {"notes": ["Spin–orbit coupling is added to the collinear state by second variation. In r²SCAN the spin moments within atomic spheres are Ni1 1.14, Ni2 1.18, Pt1 0.29, Pt2 0.25, Pt3 0.31, Pt4 0.26, Pt5 0.32, Pt6 0.24, Pt7 0.28 μB. The magnetic atoms are taken to be those of Ni1 and Ni2.", "The easiest direction is a. Spins along c cost 0.231 meV per magnetic atom more, and along b, the hardest, 0.386. The barrier between the first two is K = 0.48 MJ/m³, to within about 0.13 from the k-points and how they are summed.", "In meV per magnetic atom, the energy along c less that along a is made of +0.153 from spin–orbit coupling in second variation with smearing, +0.078 from removing the smearing and +0.001 from the dipolar fields between the atoms (without a sample's shape). Half the change in each element's spin–orbit energy is Ni +0.281, Pt −0.210. That splits what two elements cause together equally between them, and would add up to the first part if second order were exact. Here the shares add up to +0.071, which is far from it, so they are at best a rough guide to which element causes the anisotropy.", "Orbital moments are means over a site's atoms, projected on orthogonalised (Löwdin) atomic orbitals, in second variation, and positive where parallel to the atom's spin.", "The dipolar part is summed over the spin density of the run without spin–orbit coupling. It leaves out each atom's field on itself, taking an atom to be all the points that lie nearest to it.", "In its projected form, r²SCAN sees the spin density only along the direction that is being tested, so a tilt of the spins away from that direction has no exchange field. Symmetry lets the spins cant when they lie along some of these directions. The projected form leaves out the energy of that canting, which can exceed the whole anisotropy, and reverse its sign.", "By the DFT code's own check, second variation's spin–orbit part may be off even in sign, through terms of higher order in the coupling or too coarse a k-mesh.", "By the DFT code's own check, the state without spin–orbit coupling may be unstable. No lower one was sought, and it could have another anisotropy.", "The finest k-mesh has 6,615 points. The directions' energies are summed on it by tetrahedra, which have no smearing but converge more slowly with the k-mesh. The density, the spin and orbital moments and the elements' shares have a Gaussian smearing of 0.1 eV. The PAW data and the cutoff, of 627 eV, are the defaults of the DFT code."]}, "run_times": {"this_property": ["r²SCAN single point (16 atoms, 245 k-points, spin-polarised): 48 s on 16 vCPUs (Intel Xeon).", "NumPy and SciPy, dipolar sum over the spin density: 4 s on 16 vCPUs (Intel Xeon).", "r²SCAN single point with force-theorem magnetic anisotropy, continued from the converged state, 2 runs (16 atoms, 245 k-points, spin-polarised): 7.2 min (1,960-point k-mesh for the non-self-consistent bands) and 19 min (6,615-point k-mesh for the non-self-consistent bands) on 16 vCPUs (Intel Xeon).", "Together these used 7.1 vCPU-hours."]}}